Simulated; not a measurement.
{"formula": "ScPt2Si", "space_group": "Cmcm", "property": "Seebeck coefficient against doping and temperature", "of": {"carriers": "electrons"}, "method": {"name": "Boltzmann equation at a constant relaxation time, on r²SCAN's bands with spin–orbit coupling", "program": "The DFT code and BoltzTraP2 26.3.1", "known_error": "In our tests on six undoped semimetals at 300 K, it had the wrong sign in four, and missed the measured coefficients by 9 to 177 μV/K. In later tests with the DFT code on ScAs and WSi₂, whose bands overlap by over 1 eV, it had the right signs, and missed their small coefficients by up to 7 μV/K. Our only test on a doped crystal whose bands overlap by over 0.1 eV in r²SCAN was Cu₃SbSe₄, which is really a semiconductor, and there it missed measured coefficients by up to 340 μV/K."}, "notes": ["Each mass is that of one parabolic band with as many electrons and the same conductivity or Seebeck coefficient. Those are of the electrons alone, and count the undoped crystal's own among them. The Seebeck mass is null where no such band was found.", "The values without an axis are for grains of all orientations side by side.", "While one sign of carrier conducts, the coefficient depends on how the relaxation time changes with energy, and not on its length. The second set of values has scattering in proportion to the density of states, which in doped crystals missed measurements by more, nearly always falling short, and sometimes had the wrong sign. Among undoped semimetals it had the measured sign in CoSi, NbP, NbAs, TaAs and ScAs, but on r²SCAN's bands not in Fe₂VAl.", "Doping only moves the Fermi level in the static crystal's bands, which is crude at 10²¹ per cm³. Phonon drag and polarons are left out, and whether the crystal can be so doped or so heated isn't calculated."], "caution": "Some of these results are doubtful; see the notes after them.", "structure": {"cell": {"a": 3.705, "b": 9.834, "c": 6.971}, "sites": [["Sc", "4c", 0, 0.049, 0.25], ["Pt", "8f", 0, 0.361, 0.0481], ["Si", "4c", 0, 0.7677, 0.25]], "relaxed_in": "r²SCAN", "starting_structure": "a calculated one from the Materials Project"}, "values": {"net_doping_per_cm3": [1e+18, 1e+19, 1e+20, 1e+21], "seebeck_coefficient_microvolt_per_K": {"300 K": [4, 4, 4, 3], "600 K": [6, 6, 6, 5], "900 K": [7, 7, 7, 7]}, "seebeck_coefficient_with_scattering_by_density_of_states_microvolt_per_K": {"300 K": [6, 6, 6, 9], "600 K": [14, 14, 14, 18], "900 K": [16, 16, 17, 20]}, "seebeck_coefficient_by_axis_microvolt_per_K": {"a": {"300 K": [5, 5, 5, 5], "600 K": [8, 8, 8, 9], "900 K": [9, 10, 10, 11]}, "b": {"300 K": [7, 7, 8, 9], "600 K": [16, 16, 16, 19], "900 K": [23, 23, 24, 28]}, "c": {"300 K": [-3, -3, -3, -8], "600 K": [-10, -10, -11, -19], "900 K": [-17, -17, -18, -25]}}, "conductivity_over_relaxation_time_1e18_per_ohm_m_s": {"300 K": [260, 260, 260, 250], "600 K": [260, 260, 260, 250], "900 K": [260, 260, 260, 250]}, "conductivity_over_relaxation_time_by_axis_1e18_per_ohm_m_s": {"a": {"300 K": [480, 480, 480, 460], "600 K": [480, 480, 480, 460], "900 K": [470, 470, 470, 460]}, "b": {"300 K": [150, 150, 150, 140], "600 K": [150, 150, 150, 140], "900 K": [150, 150, 150, 140]}, "c": {"300 K": [140, 140, 140, 150], "600 K": [140, 140, 150, 150], "900 K": [150, 150, 150, 160]}}, "undoped_seebeck_coefficient_microvolt_per_K": {"300 K": 4, "600 K": 6, "900 K": 7}, "undoped_seebeck_coefficient_with_scattering_by_density_of_states_microvolt_per_K": {"300 K": 6, "600 K": 14, "900 K": 16}, "undoped_seebeck_coefficient_by_axis_microvolt_per_K": {"a": {"300 K": 5, "600 K": 8, "900 K": 9}, "b": {"300 K": 7, "600 K": 16, "900 K": 23}, "c": {"300 K": -3, "600 K": -10, "900 K": -17}}, "undoped_conductivity_over_relaxation_time_1e18_per_ohm_m_s": {"300 K": 260, "600 K": 260, "900 K": 260}, "undoped_conductivity_over_relaxation_time_by_axis_1e18_per_ohm_m_s": {"a": {"300 K": 480, "600 K": 480, "900 K": 470}, "b": {"300 K": 150, "600 K": 150, "900 K": 150}, "c": {"300 K": 140, "600 K": 140, "900 K": 150}}, "undoped_carriers_of_each_sign_per_cm3": {"300 K": 5.6e+21, "600 K": 5.6e+21, "900 K": 5.6e+21}, "fermi_level_above_the_conduction_band_bottom_eV": {"300 K": [0.87, 0.88, 0.88, 0.94], "600 K": [0.87, 0.87, 0.88, 0.93], "900 K": [0.87, 0.87, 0.88, 0.93]}, "conductivity_mass_in_electron_masses": {"300 K": [1.2, 1.2, 1.3, 1.3], "600 K": [1.3, 1.3, 1.3, 1.3], "900 K": [1.3, 1.3, 1.3, 1.3]}, "seebeck_mass_in_electron_masses": {"300 K": [null, null, null, null], "600 K": [0.38, 0.38, 0.38, 0.42], "900 K": [0.46, 0.46, 0.46, 0.49]}, "overlap_of_these_bands_eV": 1.96}, "ground_state": {"method": "r²SCAN", "program": "dft", "energy_above_hull_meV_per_atom": 0, "magnetic_order": "none"}, "notes_on_the_results": {"notes": ["The undoped crystal's own electrons and holes change the coefficient by 10 μV/K or more up to 10²¹ per cm³ at 300 K, up to 10²¹ at 600 K and up to 10²¹ at 900 K, and the second set's often at heavier doping and lower temperature too. Those values, of which some even have their sign reversed, hang on the overlap, and on giving electrons and holes the same relaxation time.", "The bands have an overlap of 1.96 eV, against an overlap of 2.12 eV without spin–orbit coupling. A narrow gap or an overlap can change much with the method, and these results with it.", "Within 0.3 eV of their bottom, the conduction bands have minima at a point near k = (0.5, 0.5, 0.3) (4 valleys) and at the zone-boundary point k = (0.5, 0.5, 0.5) (2 valleys, 0.07 eV higher). Here k is in the reciprocal axes of the conventional cell. Valleys with a barrier of under 15 meV between them count as one.", "BoltzTraP2 interpolated the bands from 829 k-points that symmetry leaves distinct, and misses further points in and around the overlap by about 9 meV.", "If the real crystal has a gap, even HSE06 may leave it too narrow or closed, since the structure was relaxed without one, which can move the bonds that set it.", "The undoped values hang on the overlap, and the coefficient above all on the assumption that electrons and holes have the same relaxation time.", "No doping that was calculated gives the coefficient the carriers' own sign, so they have no power factor."]}, "run_times": {"this_property": ["r²SCAN+SOC single point with band energies, 4 runs (8 atoms, 432 k-points): from 18 s (bands at 66 k-points) to 40 s (bands at 271 k-points) on 16 vCPUs (AMD EPYC), summing to 2.0 min.", "BoltzTraP2, band interpolation and Boltzmann transport (8 atoms, 12 bands, 829 irreducible k-points): 27 s on 4 vCPUs (AMD EPYC).", "BoltzTraP2, band interpolation and search for valleys (8 atoms, 12 bands, 829 irreducible k-points): 20 s on 4 vCPUs (AMD EPYC).", "Together these used 36 vCPU-minutes."]}}